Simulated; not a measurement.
{"material": "amorphous SiO₂/largely crystalline HfO₂ with an oxide layer of 50% Ba and 50% Mg, at 10.9×10¹⁴ cations/cm²", "family": "thinner and thicker dipole layers between amorphous silica and largely crystalline hafnia", "design": {"dopant": "Ba", "codopant": "Mg", "share": 50, "cations": 12}, "added_cations_1e14_per_cm2": {"Ba": 5.44, "Mg": 5.44}, "method": "Learned potentials made this structure. NEP89 quenched the two films, and PET-MAD relaxed them, and then, with every mass set to 25 u, melted the middle of the stack at 5000 K, held it at 3200 K for 4.5 ps, cooled it to 1400 K in 9 ps and then to 100 K, and relaxed it. r²SCAN at 500 eV (PAW, Γ point, dipole correction) then relaxed it for up to 12 steps, towards 0.12 eV/Å. Atoms tagged 0 stayed where the potentials put them, and those tagged 2 moved as one body. The undoped stacks' and crystalline oxides' values were calculated beforehand in the DFT code, with the same PAW files. A threshold shift is the vacuum step of a blank, which is the same stack with a layer of HfO₂, less this stack's. The blank's layer has as many cations as this one. What HSE06 adds to the blank is taken from a blank with eight. No cell was tested for whether bonds still join the silica to the hafnia.", "check_against_measurements": "At this dose the method failed its check. With La, Al and Y, mean shifts from the blank were 0.37 V off, where predicting no shift gives 0.29, though the three came out in the measured order. From the stack with no layer, which wasn't the check's zero, they were 0.20 V off. The measured values were interpolated or scaled from other doses, and the other elements and quantities are unchecked at this one. No measured shift was compared for Ba. Measured with Mg alone, in other stacks: −0.2 V (Ritzenthaler et al., ICICDT 2015) and −0.5 V (Sato et al., VLSI Symposium 2008), both at unknown doses.", "limits": "There is no silicon channel, gate metal or fixed charge, and the layer was put at the interface by hand. The potentials have no explicit long-range electrostatics. PET-MAD's energies favour large dipoles more than r²SCAN's do, so it probably exaggerates differences between layers. The slab's free faces can set its gap. The melt's height is fixed by an assumed volume for each oxide, which the added thickness mostly repeats.", "note": "This is one small glass. Its step scatters from glass to glass by 0.6 to 1.2 V, depending on the layer, so only the mean of many is a prediction. A state's shares are as the DFT code divides it among the atoms, and another division would give other shares.", "zero_of_the_shifts": "The blank only adds HfO₂ to HfO₂, which should shift nothing, yet its vacuum step lies 0.41 ± 0.05 V from that of the stack with no layer, for an unknown cause. So the zero of these shifts is unsure by about that much, and those from the blank were mostly more negative than the measured ones.", "threshold_shift_of_all_cells_V": {"mean": -1.386, "standard_error": 0.094, "cells": 127, "mean_from_the_stack_with_no_layer": -0.976}, "r2SCAN": {"vacuum_step_hafnia_less_silica_eV": 0.068, "slab_gap_eV": 3.745, "highest_filled_state_shares": {"Si": 0.0, "O": 0.95, "Hf": 0.05, "Ba": 0.0, "Mg": 0.0}, "lowest_empty_state_shares": {"Si": 0.25, "O": 0.67, "Hf": 0.0, "Ba": 0.07, "Mg": 0.01}, "threshold_shift_V": -2.183, "largest_force_left_eV_per_angstrom": 0.114, "dopants": {"Ba": {"effective_coordination_number": 5.33, "oxygen_bond_angstrom": 2.693, "share_of_its_oxygens_on_Si": 0.67, "share_of_its_oxygens_on_Hf": 0.39}, "Mg": {"effective_coordination_number": 4.28, "oxygen_bond_angstrom": 1.992, "share_of_its_oxygens_on_Si": 0.27, "share_of_its_oxygens_on_Hf": 0.73}}, "Si_O_Si_bridges": 43, "oxygens_on_one_Si": 11, "O_O_bonds": 0}, "structure_from_the_learned_potentials": {"cell_angstrom": [10.5, 10.5, 30.0], "elements": "Si O Si O Si O Si Si O O O Si O Si O O O Si O O O O Si O Si O O O O Si O O O O O O Si Si Si Si Si O O O O O Si O O O O O O O O O Si O O O Si Si O O O Si O Si O O Si Si O O Hf Hf O O Hf O Hf O O O O Hf Hf O Hf O Hf O O Hf O O O O O Hf O Hf O O O O Hf O O O O Hf O O Hf O O Hf Hf O O Hf O Hf Hf O Hf O O O Hf O O O Hf O O O O O O Hf Hf O O O Ba O Mg Ba Mg Mg O O Mg O Ba Ba O O O Mg O Mg O Ba Ba O", "tags": "010100001111110111111101100110010010111010000111100000100001010011010010121221122121122112221112211121211111221211112211122212121221221222121222111111111111111111111111", "positions_angstrom": [[3.743, 9.258, 7.242], [4.523, 4.002, 10.884], [0.996, 9.025, 6.401], [4.334, 1.336, 10.791], [5.669, 6.847, 7.408], [3.729, 0.395, 7.456], [1.188, 6.043, 6.081], [9.689, 3.949, 5.85], [9.024, 8.962, 12.013], [2.311, 7.2, 12.97], [8.537, 2.962, 13.104], [8.778, 1.24, 9.306], [1.633, 7.413, 10.284], [1.34, 3.89, 10.798], [6.398, 7.084, 8.833], [8.142, 7.059, 13.564], [1.353, 0.928, 14.61], [8.315, 3.284, 14.791], [0.225, 4.513, 9.831], [8.982, 10.365, 10.108], [6.708, 3.394, 14.936], [0.457, 3.133, 11.959], [3.985, 4.706, 6.203], [9.793, 0.876, 12.275], [1.836, 10.208, 13.688], [5.349, 4.508, 5.277], [6.988, 3.467, 7.111], [8.866, 2.436, 10.412], [2.215, 9.021, 14.803], [10.188, 5.199, 8.516], [9.614, 4.097, 7.477], [3.472, 2.808, 15.996], [8.946, 6.193, 8.8], [3.477, 3.138, 6.441], [1.966, 5.144, 11.609], [4.702, 2.614, 8.523], [4.533, 0.807, 12.335], [8.833, 7.373, 12.17], [4.03, 2.792, 10.044], [4.295, 1.884, 7.138], [9.497, 2.405, 11.922], [2.595, 9.152, 6.093], [4.532, 5.652, 7.453], [8.241, 4.316, 5.144], [0.747, 9.041, 8.011], [2.356, 2.934, 9.994], [1.409, 6.67, 11.719], [7.759, 7.087, 10.959], [10.299, 6.646, 12.02], [8.18, 1.117, 6.106], [0.695, 7.567, 5.734], [9.844, 1.242, 8.116], [0.072, 10.287, 5.912], [0.232, 5.026, 5.264], [0.983, 9.864, 10.355], [2.716, 5.594, 5.678], [6.854, 4.629, 5.959], [5.634, 1.477, 6.326], [7.288, 1.22, 8.517], [5.657, 10.151, 12.251], [9.772, 1.103, 6.464], [10.196, 9.997, 11.444], [5.046, 8.304, 6.906], [3.22, 8.6, 8.635], [7.128, 4.698, 10.106], [7.553, 6.103, 9.639], [6.85, 6.189, 6.469], [1.653, 8.756, 9.347], [0.929, 5.877, 7.692], [10.278, 2.436, 5.666], [2.131, 7.377, 14.614], [7.044, 1.832, 7.021], [6.553, 6.039, 20.479], [3.079, 3.007, 22.843], [7.442, 7.157, 17.763], [1.83, 6.498, 24.429], [5.933, 4.753, 24.853], [7.77, 10.446, 18.099], [3.563, 9.952, 20.572], [0.683, 4.749, 24.856], [1.83, 3.001, 24.429], [4.458, 1.372, 21.216], [8.328, 3.0, 22.843], [7.245, 1.01, 20.485], [10.155, 10.085, 19.063], [9.742, 8.249, 23.325], [7.08, 3.001, 24.43], [9.36, 2.749, 18.924], [5.916, 10.21, 17.344], [0.686, 8.249, 24.849], [4.492, 8.253, 23.325], [5.607, 10.002, 23.04], [7.6, 8.206, 19.458], [5.272, 1.979, 15.489], [4.864, 1.946, 13.422], [0.685, 1.251, 24.852], [8.327, 6.504, 22.842], [9.701, 1.257, 21.144], [9.044, 6.076, 18.761], [5.38, 4.891, 19.426], [3.126, 4.754, 24.801], [8.399, 6.585, 20.723], [0.356, 6.497, 23.04], [4.06, 3.153, 19.077], [4.346, 8.206, 21.259], [1.142, 6.107, 20.01], [8.481, 9.936, 20.16], [1.138, 4.565, 17.476], [0.358, 3.001, 23.039], [3.077, 10.0, 22.841], [9.412, 8.283, 21.207], [9.743, 4.749, 23.326], [6.662, 3.401, 19.793], [9.311, 4.687, 21.074], [0.52, 1.335, 19.388], [4.771, 10.377, 19.026], [8.377, 1.254, 24.801], [1.829, 9.999, 24.426], [2.95, 6.779, 20.58], [2.099, 0.932, 20.526], [4.256, 0.193, 16.088], [9.743, 1.252, 23.325], [5.935, 1.251, 24.854], [7.079, 6.502, 24.428], [8.271, 2.744, 20.747], [3.127, 8.251, 24.8], [3.064, 2.839, 20.802], [3.127, 1.253, 24.794], [2.324, 8.58, 19.794], [8.374, 4.752, 24.798], [4.492, 4.752, 23.326], [1.299, 3.288, 19.982], [8.378, 8.252, 24.801], [8.327, 10.003, 22.844], [0.08, 4.67, 19.116], [5.606, 3.002, 23.041], [3.078, 6.502, 22.842], [5.936, 8.254, 24.852], [6.627, 0.197, 15.384], [0.354, 10.0, 23.039], [4.013, 4.781, 21.135], [4.495, 1.251, 23.324], [7.081, 10.002, 24.43], [5.606, 6.503, 23.038], [8.723, 7.713, 16.413], [3.407, 6.825, 15.44], [0.618, 7.922, 18.021], [0.705, 9.522, 12.78], [5.601, 1.711, 19.488], [9.013, 10.165, 14.811], [2.514, 0.966, 16.188], [9.308, 6.506, 15.021], [5.802, 8.191, 16.964], [3.178, 0.001, 12.826], [4.478, 6.678, 17.069], [1.534, 1.562, 17.707], [1.186, 3.858, 14.903], [5.159, 8.775, 14.347], [8.923, 2.118, 15.733], [3.819, 6.245, 18.861], [9.148, 4.623, 15.028], [2.615, 3.259, 17.746], [0.747, 6.748, 15.096], [8.08, 1.863, 17.527], [6.11, 5.616, 17.629], [6.213, 4.517, 12.413], [6.459, 9.491, 10.074], [6.075, 1.876, 17.416]]}, "structure_after_r2SCAN": {"cell_angstrom": [10.5, 10.5, 30.0], "elements": "Si O Si O Si O Si Si O O O Si O Si O O O Si O O O O Si O Si O O O O Si O O O O O O Si Si Si Si Si O O O O O Si O O O O O O O O O Si O O O Si Si O O O Si O Si O O Si Si O O Hf Hf O O Hf O Hf O O O O Hf Hf O Hf O Hf O O Hf O O O O O Hf O Hf O O O O Hf O O O O Hf O O Hf O O Hf Hf O O Hf O Hf Hf O Hf O O O Hf O O O Hf O O O O O O Hf Hf O O O Ba O Mg Ba Mg Mg O O Mg O Ba Ba O O O Mg O Mg O Ba Ba O", "tags": "010100001111110111111101100110010010111010000111100000100001010011010010121221122121122112221112211121211111221211112211122212121221221222121222111111111111111111111111", "positions_angstrom": [[3.743, 9.258, 7.242], [4.516, 3.896, 10.936], [0.996, 9.025, 6.401], [4.35, 1.239, 10.711], [5.669, 6.847, 7.408], [3.729, 0.395, 7.456], [1.188, 6.043, 6.081], [9.689, 3.949, 5.85], [9.158, 8.903, 11.994], [2.489, 7.172, 12.811], [8.657, 2.975, 13.032], [8.79, 1.212, 9.315], [1.603, 7.398, 10.226], [1.39, 3.854, 10.729], [6.398, 7.084, 8.833], [8.226, 6.993, 13.534], [1.6, 0.819, 14.554], [8.514, 3.265, 14.712], [0.237, 4.48, 9.804], [9.008, 10.337, 10.103], [6.912, 3.36, 14.87], [0.562, 3.074, 11.901], [3.985, 4.706, 6.203], [9.899, 0.842, 12.271], [2.035, 10.081, 13.639], [5.349, 4.508, 5.277], [6.988, 3.467, 7.111], [8.919, 2.409, 10.402], [2.395, 8.883, 14.745], [10.188, 5.199, 8.516], [9.614, 4.097, 7.477], [3.803, 2.675, 15.835], [8.946, 6.193, 8.8], [3.477, 3.138, 6.441], [2.034, 5.114, 11.498], [4.702, 2.614, 8.523], [4.676, 0.71, 12.237], [8.905, 7.331, 12.141], [4.039, 2.723, 10.041], [4.295, 1.884, 7.138], [9.598, 2.36, 11.887], [2.595, 9.152, 6.093], [4.532, 5.652, 7.453], [8.241, 4.316, 5.144], [0.747, 9.041, 8.011], [2.377, 2.887, 9.904], [1.48, 6.629, 11.66], [7.802, 7.08, 10.946], [10.376, 6.579, 12.025], [8.18, 1.117, 6.106], [0.695, 7.567, 5.734], [9.844, 1.242, 8.116], [0.072, 10.287, 5.912], [0.232, 5.026, 5.264], [1.041, 9.89, 10.331], [2.716, 5.594, 5.678], [6.854, 4.629, 5.959], [5.634, 1.477, 6.326], [7.288, 1.22, 8.517], [5.806, 10.074, 12.084], [9.772, 1.103, 6.464], [10.294, 9.966, 11.463], [5.046, 8.304, 6.906], [3.22, 8.6, 8.635], [7.111, 4.686, 10.07], [7.554, 6.097, 9.645], [6.85, 6.189, 6.469], [1.663, 8.757, 9.339], [0.929, 5.877, 7.692], [10.278, 2.436, 5.666], [2.424, 7.245, 14.472], [7.044, 1.832, 7.021], [6.964, 5.951, 20.161], [3.5, 2.894, 22.625], [7.831, 6.992, 17.595], [2.251, 6.386, 24.211], [6.354, 4.641, 24.635], [8.207, 10.358, 17.784], [3.966, 9.819, 20.377], [1.105, 4.637, 24.638], [2.252, 2.889, 24.211], [4.873, 1.258, 21.002], [8.749, 2.888, 22.626], [7.669, 0.889, 20.216], [10.578, 9.976, 18.833], [10.163, 8.137, 23.107], [7.501, 2.889, 24.212], [9.766, 2.67, 18.746], [6.297, 10.067, 17.167], [1.107, 8.137, 24.632], [4.914, 8.141, 23.107], [6.028, 9.89, 22.822], [8.01, 8.121, 19.23], [5.583, 1.831, 15.349], [5.092, 1.859, 13.277], [1.106, 1.139, 24.634], [8.748, 6.392, 22.625], [10.102, 1.15, 20.932], [9.45, 5.955, 18.567], [5.776, 4.75, 19.183], [3.548, 4.642, 24.584], [8.798, 6.48, 20.52], [0.777, 6.385, 22.822], [4.455, 3.032, 18.869], [4.765, 8.082, 21.042], [1.55, 6.012, 19.827], [8.917, 9.812, 19.936], [1.513, 4.49, 17.312], [0.779, 2.889, 22.821], [3.498, 9.888, 22.624], [9.827, 8.175, 20.974], [10.164, 4.637, 23.108], [7.085, 3.27, 19.539], [9.71, 4.58, 20.874], [0.913, 1.238, 19.21], [5.186, 10.228, 18.847], [8.798, 1.142, 24.583], [2.25, 9.887, 24.209], [3.373, 6.651, 20.369], [2.52, 0.816, 20.289], [4.588, 0.025, 15.944], [10.164, 1.14, 23.108], [6.356, 1.139, 24.637], [7.5, 6.39, 24.21], [8.669, 2.633, 20.547], [3.548, 8.139, 24.582], [3.478, 2.72, 20.596], [3.548, 1.141, 24.577], [2.752, 8.455, 19.567], [8.795, 4.64, 24.58], [4.914, 4.64, 23.108], [1.711, 3.181, 19.802], [8.799, 8.14, 24.584], [8.748, 9.891, 22.626], [0.479, 4.565, 18.965], [6.028, 2.89, 22.823], [3.499, 6.39, 22.625], [6.357, 8.142, 24.634], [6.93, 0.089, 15.168], [0.775, 9.888, 22.822], [4.447, 4.67, 20.914], [4.916, 1.139, 23.106], [7.502, 9.889, 24.212], [6.027, 6.391, 22.82], [9.119, 7.618, 16.283], [3.784, 6.722, 15.183], [1.023, 7.763, 17.826], [0.851, 9.471, 12.744], [5.983, 1.581, 19.302], [9.374, 10.082, 15.001], [2.871, 0.844, 16.059], [9.616, 6.438, 14.843], [6.208, 8.05, 16.76], [3.371, -0.135, 12.774], [4.869, 6.557, 16.848], [1.854, 1.513, 17.504], [1.351, 3.63, 14.867], [5.579, 8.639, 14.163], [9.169, 2.099, 15.615], [4.203, 6.094, 18.628], [9.369, 4.583, 14.949], [2.987, 3.184, 17.575], [1.079, 6.548, 14.963], [8.392, 1.841, 17.437], [6.492, 5.457, 17.384], [6.255, 4.39, 12.431], [6.492, 9.49, 9.909], [6.4, 1.73, 17.246]]}, "run_times": ["melt and quench of 2 cells with the learned potential PET-MAD, 64 runs (168 atoms): 2,081 to 5,093 s each on 4 vCPUs (AMD EPYC, Intel Xeon).", "r²SCAN relaxation, 127 runs (168 atoms): 87 to 958 s each on 16 vCPUs (AMD EPYC, Intel Xeon).", "HSE06 single point, 4 runs (168 atoms): 447 to 773 s each on 16 vCPUs (AMD EPYC, Intel Xeon)."]}